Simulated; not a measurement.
{"formula": "Ca3PuN4", "space_group": "P2/c", "property": "altermagnetism and spin splitting", "method": {"name": "r²SCAN", "program": "dft", "known_error": "Its classing of a given order agreed with a second analysis for all 137 antiferromagnets in our tests, so it is as sure as the calculated order and structure."}, "notes": ["The values leave out spin–orbit coupling.", "The remaining notes are on the crystal's structure and ground state.", "A partly filled 5f shell has several states in r²SCAN, and a calculation can end in one that is up to 0.1 eV per atom above the lowest, with another gap and another ranking of the magnetic orders.", "The moments on plutonium are the spins alone, without the orbital moment, which opposes the spin and is usually as large or larger. The real moments on plutonium, and their order, may be quite different, or they may vanish.", "r²SCAN puts the filled 5f levels of plutonium too high and the empty ones too low, so the real gap may be much wider than r²SCAN's.", "r²SCAN can choose the wrong magnetic order, or give one to a crystal that really has none."], "structure": {"cell": {"a": 6.047, "b": 6.831, "c": 6.066, "beta": 111.22}, "sites": [["Ca", "2e", 0, 0.1235, 0.25], ["Ca", "2e", 0, 0.6237, 0.25], ["Ca", "2f", 0.5, 0.8752, 0.25], ["Pu", "2f", 0.5, 0.3739, 0.25], ["N", "4g", 0.2688, 0.1558, 0.0371], ["N", "4g", 0.2904, 0.4022, 0.5127]], "relaxed_in": "r²SCAN", "starting_structure": "a calculated one from the Alexandria database"}, "values": {"is_altermagnet": false, "largest_spin_moment_within_a_sphere_μB": 2.36}, "ground_state": {"method": "r²SCAN", "program": "dft", "energy_above_hull_meV_per_atom": 6, "magnetic_order": "antiferromagnetic"}, "notes_on_the_results": {"notes": ["In the calculated order, spins are parallel out to 3.49 Å, and opposed in half of the Pu–Pu pairs at 5.95 Å and in all at 6.05 Å. The real crystal's pattern can be another.", "It isn't an altermagnet, since a translation takes one spin's atoms to the other's, which makes the two spins' bands the same at every k-point. None of the orders that were searched is one.", "The remaining notes are on the crystal's structure and ground state.", "The crystal lies 6 meV per atom above another structure of this formula, one built by analogy with a form of Ca₃UN₄, in space group I4/mmm."]}}